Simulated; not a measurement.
{"formula": "NaScPuBr6", "space_group": "P-31c", "property": "magnetic ground state among collinear orders", "method": {"name": "r²SCAN+U (U = 1 eV on Pu)", "program": "dft", "known_error": "Our tests don't give its error for the magnetic order of a compound of Np or Pu, and it can choose the wrong order, or give one to a crystal that really has none."}, "notes": ["The moments are spins alone, and a site's is that within a sphere whose radius is about 0.4 of its atom's shortest bond.", "The values with spin–orbit coupling rest on a further run, with no atom moved and the spins started along c. All the others leave it out. A small change in an actinide's spin doesn't show that the coupling matters little.", "The moments on plutonium are the spins alone, without the orbital moment, which opposes the spin and is usually as large or larger. The real moments on plutonium, and their order, may be quite different, or they may vanish. With five 5f electrons plutonium's real moment is about 1 μB at most, and with six it is zero, so a larger spin here doesn't mean a larger real moment."], "caution": "Some of these results are doubtful; see the notes after them.", "values": {"magnetic_order": "ferromagnetic", "kind_of_order_is_decided_in_this_method": false, "net_moment_μB_per_formula_unit": 6.0, "magnetisation_T": 0.24, "site_moments_μB": {"Sc": 0.26, "Pu": 5.3}, "with_spin_orbit": {"sizes_of_spin_moments_μB": {"Sc": 0.31, "Pu": 5.09}, "net_spin_moment_μB_per_formula_unit": 5.86}, "without_it_on_the_same_k_points": {"sizes_of_spin_moments_μB": {"Sc": 0.26, "Pu": 5.3}, "net_spin_moment_μB_per_formula_unit": 6.0}, "list_of_orders": [{"order": "parallel spins", "energy_meV_per_magnetic_atom": 0}, {"order": "spins opposed in none of the Pu–Pu pairs at 7.14 Å, none at 7.20 Å and half at 7.68 Å", "energy_meV_per_magnetic_atom": 0.2}, {"order": "spins opposed in none of the Pu–Pu pairs at 7.14 Å, none at 7.20 Å and all at 7.68 Å", "energy_meV_per_magnetic_atom": 0.3}, {"order": "spins opposed in none of the Pu–Pu pairs at 7.14 Å, all at 7.20 Å and none at 7.68 Å", "energy_meV_per_magnetic_atom": 2.2}, {"order": "spins opposed in all of the Pu–Pu pairs at 7.14 Å, half at 7.20 Å and half at 7.68 Å", "energy_meV_per_magnetic_atom": 2.4}]}, "structure": {"cell": {"a": 7.178, "c": 13.022}, "sites": [["Na", "2b", 0, 0, 0], ["Sc", "2c", "1/3", "2/3", 0.25], ["Pu", "2d", "2/3", "1/3", 0.25], ["Br", "12i", 0.0295, 0.3621, 0.1284]], "relaxed_in": "r²SCAN+U (U = 1 eV on Pu)", "starting_structure": "a calculated one from the Alexandria database"}, "ground_state": {"method": "r²SCAN+U", "program": "dft", "energy_above_hull_meV_per_atom": 10}, "notes_on_the_results": {"notes": ["By their coarse meshes of k-points, the list's energies can be several meV off.", "The magnetic order is undecided, since the lowest states are too close to rank with confidence. One of them has opposed spins and no net moment, and the values are for another.", "This is the lowest state found from ten collinear starts. The list's distances and energies, per Pu, are from rougher runs with fewer k-points, on the structure relaxed from parallel spins. In the rougher runs, an opposed order at +4.0 meV per Pu has a gap in r²SCAN+U that is 0.07 eV wider than parallel spins'. The list leaves out further states, from +2.2 up.", "An order of the f orbitals strains the crystal by up to 0.7% and shifts atoms by up to 0.08 Å, which is averaged out in the structure that is given. Before that averaging, Pu has 6 Br at 2.94 to 3.00 Å.", "The electrons with a U may settle in several states, and this is the lowest that a search found in this cell. The orbitals with a U have less symmetry than the starting structure, and the atoms were free to follow."]}}